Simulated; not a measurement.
{"formula": "Zr3Rh4Sn", "space_group": "Pm", "property": "relaxed structure and formation energy", "method": {"name": "r²SCAN", "program": "dft", "known_error": "On alloys and other crystals with few anions or none in our tests, it missed measured formation enthalpies by 0.05 eV per atom and volumes by 1.5% on average. Its competing phases and elements may have used any of our builds. Put on one zero, their energies agreed within 0.13 meV per atom in nine of ten, but about one magnetic run in fifty ended in another state."}, "notes": ["A learned potential took the relaxation's first steps, and DFT finished it. No distortion of lower symmetry was looked for, except any that an order of spins or orbitals brings, so the crystal may be unstable against one.", "The values with spin–orbit coupling rest on a further run, with no atom moved. All the others leave it out.", "The hull is built from a list of measured and predicted phases of these elements, in the same method. Most of those were relaxed by a learned potential and then loosely by DFT, which in a few left the potential's cell as it was.", "In our tests the cohesive energies of 22 transition metals missed by 0.4 eV per atom on average, and a compound carries its elements' errors in proportion.", "The states at the Fermi level are averaged over about 0.1 eV.", "A label such as Zr1 counts that element's sites, in the structure's order.", "The formation energy is relative to ω-Zr (lower in r²SCAN than its usual form), fcc Rh and grey Sn.", "Our list of phases has no other structure of this formula, so none was compared.", "r²SCAN puts grey tin, the reference for Sn, about 0.1 eV per atom too far below white tin, the metal (against the real difference in Mehl et al., arXiv:2010.07168). So a metal's formation energy can be about 0.1 eV too high for each Sn atom, as our fit to measured intermetallics also finds, with a wide scatter. That changes its energy above the hull only where elemental Sn is a competing phase."], "structure": {"cell": {"a": 5.351, "b": 4.447, "c": 5.995, "beta": 90.05}, "sites": [["Zr", "1a", 0, 0, 0], ["Zr", "1a", 0.2436, 0, 0.5018], ["Zr", "1b", 0.5137, 0.5, 0.8484], ["Rh", "1a", 0.5238, 0, 0.1173], ["Rh", "1a", 0.7128, 0, 0.6231], ["Rh", "1b", 0.044, 0.5, 0.7167], ["Rh", "1b", 0.1952, 0.5, 0.2148], ["Sn", "1b", 0.7146, 0.5, 0.3467]], "relaxed_in": "r²SCAN", "before_relaxation": {"source": "a calculated one from the Open Quantum Materials Database", "space_group": "Pm", "cell": {"a": 5.432, "b": 4.47, "c": 5.986, "beta": 90.13}, "sites": [["Zr", "1a", 0, 0, 0], ["Zr", "1a", 0.2409, 0, 0.5023], ["Zr", "1b", 0.5152, 0.5, 0.8443], ["Rh", "1a", 0.5261, 0, 0.1185], ["Rh", "1a", 0.7117, 0, 0.6201], ["Rh", "1b", 0.0437, 0.5, 0.7168], ["Rh", "1b", 0.2016, 0.5, 0.2119], ["Sn", "1b", 0.7231, 0.5, 0.3416]]}}, "values": {"formation_energy_eV_per_atom": -0.788, "energy_above_hull_meV_per_atom": 85, "cohesive_energy_eV_per_atom": 6.05, "band_gap_eV": 0.0, "states_at_fermi_level_per_eV_per_atom": 0.52, "unenhanced_sommerfeld_coefficient_mJ_per_K2_per_mol_of_atoms": 1.22, "density_g_per_cm3": 9.36, "volume_Å3_per_atom": 17.83, "magnetic_order": "none", "formation_energy_with_spin_orbit_eV_per_atom": -0.785, "band_gap_with_spin_orbit_eV": 0.0, "states_at_fermi_level_with_spin_orbit_per_eV_per_atom": 0.52, "dimensions_of_bonding": 3, "is_polar": true, "nearest_neighbours_Å": {"Zr–Rh": 2.61, "Rh–Sn": 2.69}, "neighbours": {"Zr1 and Zr3": "7 Rh at 2.63 to 2.95 Å, 4 Zr at 3.26 to 3.54 Å and 2 Sn at 3.17 to 3.41 Å", "Zr2": "7 Rh at 2.61 to 2.93 Å and 4 Zr (1 at 3.26, 1 at 3.28 and 2 at 3.37 Å)", "Rh1 and Rh2": "5 Zr at 2.61 to 2.93 Å, 2 Sn at 2.77 to 2.81 Å and 4 Rh at 2.89 to 3.20 Å", "Rh3": "6 Zr at 2.63 to 2.95 Å, 1 Sn at 2.83 Å and 4 Rh (2 at 2.90, 1 at 3.09 and 1 at 3.12 Å)", "Rh4": "2 Sn at 2.69 and 2.89 Å, 5 Zr (2 at 2.77, 1 at 2.78 and 2 at 2.82 Å) and 4 Rh (2 at 2.89, 1 at 3.09 and 1 at 3.12 Å)", "Sn": "7 Rh at 2.69 to 2.89 Å and 6 Zr at 3.17 to 3.49 Å"}, "lowest_mixture_of_other_formulas": [{"formula": "ZrRh", "space_group": "Pnma", "share_of_atoms": 0.45, "formation_energy_eV_per_atom": -0.871, "structure_is_from": "the Materials Project"}, {"formula": "Zr2Rh3Sn2", "space_group": "R3m", "share_of_atoms": 0.35, "formation_energy_eV_per_atom": -0.867, "structure_is_by_analogy": true}, {"formula": "Zr2Rh5Sn", "space_group": "Pbam", "share_of_atoms": 0.2, "formation_energy_eV_per_atom": -0.885, "structure_is_from": "Alexandria"}], "energy_above_that_mixture_meV_per_atom": 85}, "notes_on_the_results": {"notes": ["No lower state came from starting with parallel or opposed spins."]}, "run_times": {"relaxation_and_ground_state": ["The learned potential PET-MAD, first guess at the structure, which DFT may not use (8 atoms): 10 s on 4 vCPUs (AMD EPYC).", "r²SCAN single point, 9 runs (8 atoms): from 18 s (75 k-points, spin-polarised) to 63 s (240 k-points, spin-polarised, light settings) on 4 vCPUs (Intel Xeon), summing to 5.5 min.", "r²SCAN single point, 3 runs: from 16 s (8 atoms, 630 k-points) to 20 s (16 atoms, 120 k-points, spin-polarised, light settings) on 16 vCPUs (AMD EPYC), summing to 52 s.", "r²SCAN relaxation (8 atoms, 280 k-points, 5 steps): 11 s on 16 vCPUs (AMD EPYC).", "r²SCAN single point with band energies (8 atoms, 320 k-points, bands at 420 k-points): 20 s on 16 vCPUs (AMD EPYC).", "r²SCAN single point with density of states (8 atoms, 160 k-points, 1,280-point k-mesh for the density of states): 15 s on 16 vCPUs (Intel Xeon).", "r²SCAN+SOC single point with density of states (8 atoms, 160 k-points, 1,280-point k-mesh for the density of states): 63 s on 16 vCPUs (AMD EPYC).", "Together these used 66 vCPU-minutes."]}}